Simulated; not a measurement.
{"formula": "C4H14N2O10S2V", "space_group": "P-1", "property": "electric field gradients and quadrupole couplings", "method": {"name": "r²SCAN+U+rVV10 (U = 1 eV on V)", "program": "dft", "known_error": "In our tests on 74 crystals, none a known magnet or with a U, 83 quadrupole couplings lay typically 10% from the measured ones, but small ones can be far off, and in four salts with nearly degenerate d orbitals Fe's Mössbauer splittings were mostly 1.6 to 3 times too large."}, "notes": ["The gradients are for atoms at rest. Vzz is the tensor's principal value of largest size. A coupling is the size of eQVzz/h, for the isotope's tabulated quadrupole moment Q (Stone, IAEA, INDC(NDS)-0833, 2021). A site's number counts its element's sites in the structure's order.", "The gradients are those of the magnetic state, whose order, uneven filling of the orbitals or slight distortion can give a site a gradient or an asymmetry that the structure's symmetry forbids. Where it makes a site's atoms differ, the largest is given. An NQR line leaves out the hyperfine field of that order, which would split it.", "Our tests had no ²H, and no ¹⁴N in a molecule. Where water or a CH₃, NH₃ or NH₄ group turns, a measured coupling is an average, and can be far smaller.", "The remaining notes are on the crystal's structure and ground state.", "r²SCAN+U+rVV10 can choose the wrong magnetic order, or give one to a crystal that really has none.", "A U can give moments to a compound with one d electron that really has none, as it does the metal SrVO₃, and VO₂, whose ions really pair."], "caution": "Some of these results are doubtful; see the notes after them.", "structure": {"cell": {"a": 6.217, "b": 6.961, "c": 15.356, "alpha": 90.02, "beta": 91.25, "gamma": 115.89}, "sites": [["N", "2i", 0.0177, 0.1229, 0.0771], ["N", "2i", 0.1577, 0.5675, 0.5747], ["H", "2i", -0.0021, 0.7572, 0.3928], ["H", "2i", 0.0183, 0.2571, 0.1063], ["H", "2i", 0.0291, 0.0241, 0.1254], ["H", "2i", 0.0613, 0.601, 0.6211], ["H", "2i", 0.1558, 0.307, 0.5071], ["H", "2i", 0.2256, 0.8705, 0.0173], ["H", "2i", 0.2269, 0.303, 0.9748], ["H", "2i", 0.2805, 0.8749, 0.5222], ["H", "2i", 0.2457, 0.0521, 0.6977], ["H", "2i", 0.3197, 0.5922, 0.6035], ["H", "2i", 0.3232, 0.6844, 0.4564], ["H", "2i", 0.3567, 0.0341, 0.9254], ["H", "2i", 0.3892, 0.252, 0.0607], ["H", "2i", 0.5074, 0.0592, 0.6994], ["V", "2i", 0.4422, 0.5717, 0.2324], ["C", "2i", 0.034, 0.3375, 0.5487], ["C", "2i", 0.1994, 0.7109, 0.4985], ["C", "2i", 0.2139, 0.9867, 0.9722], ["C", "2i", 0.2275, 0.1823, 0.0198], ["O", "2i", 0.0051, 0.11, 0.3566], ["O", "2i", 0.0683, 0.7999, 0.1617], ["O", "2i", 0.1348, 0.5842, 0.8633], ["O", "2i", 0.1278, 0.5626, 0.2647], ["O", "2i", 0.2417, 0.4242, 0.7407], ["O", "2i", 0.2824, 0.2459, 0.2364], ["O", "2i", 0.3699, 0.0646, 0.3588], ["O", "2i", 0.3904, 0.4192, 0.3738], ["O", "2i", 0.4115, 0.1312, 0.7203], ["O", "2i", 0.4368, 0.5948, 0.1298], ["S", "2i", 0.045, 0.4104, 0.7996], ["S", "2i", 0.2574, 0.2024, 0.3325]], "relaxed_in": "r²SCAN+U+rVV10 (U = 1 eV on V)", "starting_structure": "a measured one from the Crystallography Open Database"}, "values": {"sites": {"N1": {"Vzz_1e21_V_per_m2": -2.53, "asymmetry": 0.94, "isotope": "14N", "quadrupole_coupling_size_MHz": 1.25, "highest_NQR_line_MHz": 1.23}, "N2": {"Vzz_1e21_V_per_m2": -2.18, "asymmetry": 0.74, "isotope": "14N", "quadrupole_coupling_size_MHz": 1.08, "highest_NQR_line_MHz": 1.01}, "H1": {"Vzz_1e21_V_per_m2": 2.7, "asymmetry": 0.06, "isotope": "2H", "quadrupole_coupling_size_MHz": 0.187, "highest_NQR_line_MHz": 0.143}, "H2": {"Vzz_1e21_V_per_m2": 2.62, "asymmetry": 0.01, "isotope": "2H", "quadrupole_coupling_size_MHz": 0.181, "highest_NQR_line_MHz": 0.137}, "H3": {"Vzz_1e21_V_per_m2": 2.61, "asymmetry": 0.06, "isotope": "2H", "quadrupole_coupling_size_MHz": 0.181, "highest_NQR_line_MHz": 0.138}, "H4": {"Vzz_1e21_V_per_m2": 2.9, "asymmetry": 0.02, "isotope": "2H", "quadrupole_coupling_size_MHz": 0.2, "highest_NQR_line_MHz": 0.151}, "H5": {"Vzz_1e21_V_per_m2": 2.66, "asymmetry": 0.07, "isotope": "2H", "quadrupole_coupling_size_MHz": 0.184, "highest_NQR_line_MHz": 0.141}, "H6": {"Vzz_1e21_V_per_m2": 2.61, "asymmetry": 0.08, "isotope": "2H", "quadrupole_coupling_size_MHz": 0.18, "highest_NQR_line_MHz": 0.139}, "H7": {"Vzz_1e21_V_per_m2": 2.65, "asymmetry": 0.07, "isotope": "2H", "quadrupole_coupling_size_MHz": 0.183, "highest_NQR_line_MHz": 0.14}, "H8": {"Vzz_1e21_V_per_m2": 2.76, "asymmetry": 0.06, "isotope": "2H", "quadrupole_coupling_size_MHz": 0.191, "highest_NQR_line_MHz": 0.146}, "H9": {"Vzz_1e21_V_per_m2": 3.12, "asymmetry": 0.14, "isotope": "2H", "quadrupole_coupling_size_MHz": 0.216, "highest_NQR_line_MHz": 0.17}, "H10": {"Vzz_1e21_V_per_m2": 2.66, "asymmetry": 0.02, "isotope": "2H", "quadrupole_coupling_size_MHz": 0.184, "highest_NQR_line_MHz": 0.139}, "H11": {"Vzz_1e21_V_per_m2": 2.62, "asymmetry": 0.06, "isotope": "2H", "quadrupole_coupling_size_MHz": 0.181, "highest_NQR_line_MHz": 0.139}, "H12": {"Vzz_1e21_V_per_m2": 2.67, "asymmetry": 0.08, "isotope": "2H", "quadrupole_coupling_size_MHz": 0.185, "highest_NQR_line_MHz": 0.142}, "H13": {"Vzz_1e21_V_per_m2": 2.66, "asymmetry": 0.07, "isotope": "2H", "quadrupole_coupling_size_MHz": 0.184, "highest_NQR_line_MHz": 0.141}, "H14": {"Vzz_1e21_V_per_m2": 3.04, "asymmetry": 0.14, "isotope": "2H", "quadrupole_coupling_size_MHz": 0.21, "highest_NQR_line_MHz": 0.165}, "V": {"Vzz_1e21_V_per_m2": 5.01, "asymmetry": 0.1, "Vzz_axis": "towards a neighbouring O", "isotope": "51V", "quadrupole_coupling_size_MHz": 6.3, "highest_NQR_line_MHz": 1.35}, "C1": {"Vzz_1e21_V_per_m2": 3.94, "asymmetry": 0.44}, "C2": {"Vzz_1e21_V_per_m2": 3.76, "asymmetry": 0.32}, "C3": {"Vzz_1e21_V_per_m2": 3.64, "asymmetry": 0.36}, "C4": {"Vzz_1e21_V_per_m2": 3.79, "asymmetry": 0.37}, "O1": {"Vzz_1e21_V_per_m2": 13.1, "asymmetry": 0.17, "isotope": "17O", "quadrupole_coupling_size_MHz": 8.13, "highest_NQR_line_MHz": 2.43}, "O2": {"Vzz_1e21_V_per_m2": 13.0, "asymmetry": 0.17, "isotope": "17O", "quadrupole_coupling_size_MHz": 8.05, "highest_NQR_line_MHz": 2.4}, "O3": {"Vzz_1e21_V_per_m2": 12.9, "asymmetry": 0.2, "isotope": "17O", "quadrupole_coupling_size_MHz": 7.99, "highest_NQR_line_MHz": 2.38}, "O4": {"Vzz_1e21_V_per_m2": 13.9, "asymmetry": 0.42, "isotope": "17O", "quadrupole_coupling_size_MHz": 8.62, "highest_NQR_line_MHz": 2.51}, "O5": {"Vzz_1e21_V_per_m2": 14.1, "asymmetry": 0.33, "isotope": "17O", "quadrupole_coupling_size_MHz": 8.74, "highest_NQR_line_MHz": 2.57}, "O6": {"Vzz_1e21_V_per_m2": 13.2, "asymmetry": 0.44, "isotope": "17O", "quadrupole_coupling_size_MHz": 8.15, "highest_NQR_line_MHz": 2.36}, "O7": {"Vzz_1e21_V_per_m2": 13.0, "asymmetry": 0.16, "isotope": "17O", "quadrupole_coupling_size_MHz": 8.07, "highest_NQR_line_MHz": 2.41}, "O8": {"Vzz_1e21_V_per_m2": 12.8, "asymmetry": 0.18, "isotope": "17O", "quadrupole_coupling_size_MHz": 7.95, "highest_NQR_line_MHz": 2.37}, "O9": {"Vzz_1e21_V_per_m2": -13.2, "asymmetry": 0.55, "isotope": "17O", "quadrupole_coupling_size_MHz": 8.19, "highest_NQR_line_MHz": 2.33}, "O10": {"Vzz_1e21_V_per_m2": -2.94, "asymmetry": 0.51, "isotope": "17O", "quadrupole_coupling_size_MHz": 1.82, "highest_NQR_line_MHz": 0.522}, "S1": {"Vzz_1e21_V_per_m2": -3.6, "asymmetry": 0.39, "isotope": "33S", "quadrupole_coupling_size_MHz": 6.04, "highest_NQR_line_MHz": 3.1}, "S2": {"Vzz_1e21_V_per_m2": 1.83, "asymmetry": 0.8, "isotope": "33S", "quadrupole_coupling_size_MHz": 3.08, "highest_NQR_line_MHz": 1.69}}}, "ground_state": {"method": "r²SCAN+U+rVV10", "program": "dft", "energy_above_hull_meV_per_atom": 114, "magnetic_order": "ferromagnetic", "kind_of_order_is_decided_in_this_method": false}, "notes_on_the_results": {"notes": ["By Löwdin's projections, V's d orbitals hold 3.25 electrons, and dxy + dx²−y² − (dxz + dyz)/2 − dz² is +0.24, with z along the axis of Vzz. These counts move charge from anions to cations, so they compare only between sites with like neighbours, and to about 0.03 electron. A positive imbalance makes Vzz more positive, but uneven p orbitals, which aren't counted, often outweigh it.", "Where the asymmetry is near 1, Vzz's sign and axis say little.", "The remaining notes are on the crystal's structure and ground state.", "The magnetic order is undecided, since the lowest states are too close to rank with confidence.", "The gap depends on the order: in r²SCAN+U+rVV10 and on the same k-points, another state, with opposed spins and no net moment, has a gap that is 0.17 eV wider.", "The electrons with a U may settle in several states, and this is the lowest that a search found in this cell."]}, "run_times": {"this_property": ["r²SCAN+U+rVV10 single point with electric field gradients (66 atoms, 72 k-points, spin-polarised): 2.2 min on 16 vCPUs (AMD EPYC).", "r²SCAN+U+rVV10 single point (66 atoms, 72 k-points, spin-polarised): 2.4 min on 16 vCPUs (AMD EPYC).", "Together these used 74 vCPU-minutes."]}}